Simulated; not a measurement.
{"series": "Ru_W in monolayer WSe₂", "what_changes": "the biaxial strain", "about": "These values are gathered from the members' own records, and the series may have further members that aren't given here. A pair of members is compared in the methods that have both. The methods disagree on it if two put it in opposite orders, each by more than any stated margin, and it's otherwise too close to tell if one is within that margin. Signs are counted likewise. A percentage is null where the mean size is within the margin. Agreement between methods doesn't show that they're right.", "quantities": [{"quantity": "the neutral defect's formation energy, with every element from its own phase, in eV", "methods_and_checks": ["Plane-wave DFT, of single defects or pairs in free-standing monolayers, in cells of 72 to 252 sites at Γ, with no spin–orbit coupling. Each charge's lowest shape and spin was searched for, and charged cells are corrected to a lone defect. HSE06, r²SCAN+rVV10 and rev-vdW-DF2 are relaxed on their own lattices. The screened hybrid, whose exact exchange follows the sheet's screening, is a single point on HSE06's structure. X_Y is X on a site of Y, v a vacancy, ad an adatom and i an interstitial. The levels missed their lab check, by about 15% of the gap against 12 that were measured on substrates, and ordered those no better than chance. HSE06's type of doping was right in 24 of 26 cases. No formation energy was checked against a measurement."], "members": [{"member": "-2%", "note": "Its reservoir is a metal that HSE06 suits poorly.", "HSE06": 1.91, "r²SCAN+rVV10": 2.07, "rev-vdW-DF2": 2.01}, {"member": "0%", "note": "Its reservoir is a metal that HSE06 suits poorly.", "HSE06": 1.83, "r²SCAN+rVV10": 2.01, "rev-vdW-DF2": 1.98}, {"member": "+2%", "note": "Its reservoir is a metal that HSE06 suits poorly.", "HSE06": 1.72, "r²SCAN+rVV10": 1.91, "rev-vdW-DF2": 1.89}, {"member": "+4%", "note": "Its reservoir is a metal that HSE06 suits poorly.", "HSE06": 1.57, "r²SCAN+rVV10": 1.77, "rev-vdW-DF2": 1.76}], "agreement": {"margin": 0.1, "all methods": {"on_each_member's_sign": {"agree": 4, "disagree": 0}, "on_each_pair's_order": {"agree": 4, "disagree": 0, "too_close_to_tell": 2}}, "r²SCAN+rVV10 against HSE06": {"on_each_member's_sign": {"agree": 4, "disagree": 0}, "on_each_pair's_order": {"agree": 4, "disagree": 0, "too_close_to_tell": 2}, "mean_difference": 0.182, "mean_absolute_difference_as_percent_of_the_mean_size": 10.4, "mean_absolute_difference_in_changes_between_members_as_percent_of_their_mean_size": 11.5}, "rev-vdW-DF2 against HSE06": {"on_each_member's_sign": {"agree": 4, "disagree": 0}, "on_each_pair's_order": {"agree": 4, "disagree": 0, "too_close_to_tell": 2}, "mean_difference": 0.152, "mean_absolute_difference_as_percent_of_the_mean_size": 8.7, "mean_absolute_difference_in_changes_between_members_as_percent_of_their_mean_size": 25.7}}}, {"quantity": "the (+1/0) level, in eV above the middle of each method's own gap", "methods_and_checks": ["Plane-wave DFT, of single defects or pairs in free-standing monolayers, in cells of 72 to 252 sites at Γ, with no spin–orbit coupling. Each charge's lowest shape and spin was searched for, and charged cells are corrected to a lone defect. HSE06, r²SCAN+rVV10 and rev-vdW-DF2 are relaxed on their own lattices. The screened hybrid, whose exact exchange follows the sheet's screening, is a single point on HSE06's structure. X_Y is X on a site of Y, v a vacancy, ad an adatom and i an interstitial. The levels missed their lab check, by about 15% of the gap against 12 that were measured on substrates, and ordered those no better than chance. HSE06's type of doping was right in 24 of 26 cases. No formation energy was checked against a measurement."], "members": [{"member": "-2%", "note": "HSE06's gap is 2.15 eV.", "HSE06": -0.38, "screened hybrid": -0.33, "r²SCAN+rVV10": -0.32, "rev-vdW-DF2": -0.33}, {"member": "0%", "note": "HSE06's gap is 2.08 eV.", "HSE06": -0.41, "screened hybrid": -0.34, "r²SCAN+rVV10": -0.33, "rev-vdW-DF2": -0.38}, {"member": "+2%", "note": "HSE06's gap is 1.79 eV.", "HSE06": -0.31, "screened hybrid": -0.24, "r²SCAN+rVV10": -0.23, "rev-vdW-DF2": -0.29}, {"member": "+4%", "note": "HSE06's gap is 1.49 eV.", "HSE06": -0.24, "screened hybrid": -0.18, "r²SCAN+rVV10": -0.21, "rev-vdW-DF2": -0.25}], "agreement": {"margin": 0.1, "all methods": {"on_each_member's_sign": {"agree": 4, "disagree": 0}, "on_each_pair's_order": {"agree": 1, "disagree": 0, "too_close_to_tell": 5}}, "screened hybrid against HSE06": {"on_each_member's_sign": {"agree": 4, "disagree": 0}, "on_each_pair's_order": {"agree": 2, "disagree": 0, "too_close_to_tell": 4}, "mean_difference": 0.0625, "mean_absolute_difference_as_percent_of_the_mean_size": 18.7, "mean_absolute_difference_in_changes_between_members_as_percent_of_their_mean_size": null}, "r²SCAN+rVV10 against HSE06": {"on_each_member's_sign": {"agree": 4, "disagree": 0}, "on_each_pair's_order": {"agree": 2, "disagree": 0, "too_close_to_tell": 4}, "mean_difference": 0.0625, "mean_absolute_difference_as_percent_of_the_mean_size": 18.7, "mean_absolute_difference_in_changes_between_members_as_percent_of_their_mean_size": null}, "rev-vdW-DF2 against HSE06": {"on_each_member's_sign": {"agree": 4, "disagree": 0}, "on_each_pair's_order": {"agree": 1, "disagree": 0, "too_close_to_tell": 5}, "mean_difference": 0.0225, "mean_absolute_difference_as_percent_of_the_mean_size": 8.2, "mean_absolute_difference_in_changes_between_members_as_percent_of_their_mean_size": null}}}, {"quantity": "the (0/-1) level, in eV above the middle of each method's own gap", "methods_and_checks": ["Plane-wave DFT, of single defects or pairs in free-standing monolayers, in cells of 72 to 252 sites at Γ, with no spin–orbit coupling. Each charge's lowest shape and spin was searched for, and charged cells are corrected to a lone defect. HSE06, r²SCAN+rVV10 and rev-vdW-DF2 are relaxed on their own lattices. The screened hybrid, whose exact exchange follows the sheet's screening, is a single point on HSE06's structure. X_Y is X on a site of Y, v a vacancy, ad an adatom and i an interstitial. The levels missed their lab check, by about 15% of the gap against 12 that were measured on substrates, and ordered those no better than chance. HSE06's type of doping was right in 24 of 26 cases. No formation energy was checked against a measurement."], "members": [{"member": "-2%", "note": "HSE06's gap is 2.15 eV.", "HSE06": 0.84, "screened hybrid": 0.84, "r²SCAN+rVV10": 0.81, "rev-vdW-DF2": 0.82}, {"member": "0%", "note": "HSE06's gap is 2.08 eV.", "HSE06": 0.78, "screened hybrid": 0.8, "r²SCAN+rVV10": 0.77, "rev-vdW-DF2": 0.77}, {"member": "+2%", "note": "HSE06's gap is 1.79 eV.", "HSE06": 0.8, "screened hybrid": 0.82, "r²SCAN+rVV10": 0.78, "rev-vdW-DF2": 0.79}, {"member": "+4%", "note": "HSE06's gap is 1.49 eV.", "HSE06": 0.75, "screened hybrid": 0.75, "r²SCAN+rVV10": 0.68, "rev-vdW-DF2": 0.73}], "agreement": {"margin": 0.1, "all methods": {"on_each_member's_sign": {"agree": 4, "disagree": 0}, "on_each_pair's_order": {"agree": 0, "disagree": 0, "too_close_to_tell": 6}}, "screened hybrid against HSE06": {"on_each_member's_sign": {"agree": 4, "disagree": 0}, "on_each_pair's_order": {"agree": 0, "disagree": 0, "too_close_to_tell": 6}, "mean_difference": 0.01, "mean_absolute_difference_as_percent_of_the_mean_size": 1.3, "mean_absolute_difference_in_changes_between_members_as_percent_of_their_mean_size": null}, "r²SCAN+rVV10 against HSE06": {"on_each_member's_sign": {"agree": 4, "disagree": 0}, "on_each_pair's_order": {"agree": 0, "disagree": 0, "too_close_to_tell": 6}, "mean_difference": -0.0325, "mean_absolute_difference_as_percent_of_the_mean_size": 4.1, "mean_absolute_difference_in_changes_between_members_as_percent_of_their_mean_size": null}, "rev-vdW-DF2 against HSE06": {"on_each_member's_sign": {"agree": 4, "disagree": 0}, "on_each_pair's_order": {"agree": 0, "disagree": 0, "too_close_to_tell": 6}, "mean_difference": -0.015, "mean_absolute_difference_as_percent_of_the_mean_size": 1.9, "mean_absolute_difference_in_changes_between_members_as_percent_of_their_mean_size": null}}}]}